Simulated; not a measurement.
{"material": "amorphous Sb₃₃Ge₁₀Se₅₇", "family": "selector and phase-change alloys", "design": {"base": "Se", "second": "Ge", "second_percent": 10, "third": "Sb", "third_percent": 33, "fourth": null, "fourth_percent": 0}, "nominal_atomic_percent": {"Ge": 10.0, "Sb": 33.0, "Se": 57.0}, "method": "One cell of this glass, which learned potentials quenched from the melt and DFT then relaxed. One cell's values scatter about the glass's. The melts were cooled under a load, which was chosen to bring six trial glasses near their measured densities. So fast a quench leaves more disorder than a real glass has, and the composition may really crystallise or unmix. VASP then calculated the cells in r²SCAN+rVV10 at one k-point, without spin. A cell counts as relaxed if no force is over 0.15 eV/Å. A learned potential proposes how the ions follow a strain or a field, and directions in which it slides are pinned. That can leave one cell's modulus a fifth too high. The moduli are Voigt's averages, an upper bound. Neighbours are counted within 0.4 Å of the sum of their covalent radii but not across four-membered rings, and their means are over the atoms. The mean bond length averages each kind of bond's median. The formation energy is from the elements' crystals and molecules, whose runs had their own cutoff and k-meshes, with no correction. The electrons' responses are plain r²SCAN's. The spectrum is of independent electrons on a finer mesh, with the empty bands raised by HSE06's shift. Tauc's line is fitted where α is 100,000 to 400,000 per cm. The index is at 1550 nm, from that spectrum alone. The index leaves out the defects' absorption, below the Tauc gap or under 0.25 eV in r²SCAN. A nearly gapless cell's index can be a fifth from the others'.", "check_against_measurements": {"summary": "Against measurements on chalcogenide films and glasses, this method's mean error, and its root-mean-square error in a change, were: density 3% low and 4% (32 cases, and 1 with no value); Young's modulus 14% low and 20% (32 cases); index 7% high and 11% (18 cases); dielectric constant κ 4% high and 24% (8 cases, and 2 with no value); Tauc gap 22% low and 29% (27 cases). Over amorphous materials of all sorts, they were 1% high and 2% for 50 bond lengths, and 1% high and 13% for 53 coordination numbers. Between like materials the Tauc gap did no better than predicting no change. There were too few cases to judge dielectric constant κ. No formation energy or thermal conductivity was compared.", "properties": {"density": {"bar": "met", "least_change_taken_as_resolved": "10%"}, "Young's modulus": {"bar": "missed, with an error in a change of 20%, against a bar of 13% and 44% for predicting no change", "least_change_taken_as_resolved": "22%"}, "refractive index": {"bar": "missed, with an error in a change of 11%, against a bar of 3.5% and 22% for predicting no change", "least_change_taken_as_resolved": "13%"}, "mean bond length": {"bar": "missed, with an error in a change of 2.7% among films, against a bar of 2% and 22% for predicting no change", "least_change_taken_as_resolved": "4%"}, "mean coordination number": {"bar": "missed, with an error in a change of 13% (15% among films), against a bar of 10% and 69% for predicting no change", "least_change_taken_as_resolved": "17%"}}, "failed": {"Tauc gap, between like materials": "an error in a change of 29%, against a bar of 9% and 24% for predicting no change"}}, "atoms_in_the_cell": {"Ge": 10, "Sb": 32, "Se": 56}, "density_g_per_cm3": 4.991, "youngs_modulus_gpa": 19.773, "mean_coordination": 2.612, "mean_bond_length_angstrom": 2.591, "formation_energy_ev_per_atom": -0.17, "static_dielectric_constant": 26.17, "refractive_index": 3.276, "tauc_gap_ev": 1.185, "bulk_modulus_gpa": 16.627, "shear_modulus_gpa": 7.595, "electronic_dielectric_constant": 10.24, "hse06_gap_between_levels_at_gamma_ev": 0.789, "failures": [], "structure_from_the_learned_potential": {"cubic_cell_side_angstrom": 14.354, "positions_angstrom": {"Ge": [[12.637, 4.965, 0.957], [5.283, 2.551, 8.691], [10.313, 3.367, 2.922], [11.233, 10.142, 0.705], [7.803, 1.431, 10.984], [4.14, 11.571, 4.895], [13.969, 7.92, 2.051], [12.786, 13.565, 5.199], [2.501, 10.883, 10.192], [3.917, 8.542, 12.734]], "Sb": [[13.343, 5.296, 11.562], [12.836, 6.56, 7.691], [8.517, 1.325, 5.51], [1.794, 7.432, 9.758], [9.102, 5.699, 6.371], [6.913, 2.303, 0.731], [12.238, 2.657, 6.343], [1.054, 10.797, 3.969], [4.245, 2.14, 3.256], [11.654, 13.291, 9.238], [7.489, 10.438, 2.026], [7.356, 11.464, 6.648], [10.033, 4.376, 9.889], [6.582, 11.178, 12.202], [1.11, 3.001, 0.271], [11.638, 12.781, 0.695], [9.519, 13.34, 2.595], [3.871, 1.623, 12.419], [5.64, 9.376, 7.868], [5.604, 13.369, 8.107], [4.12, 4.625, 4.673], [14.112, 12.288, 8.141], [6.899, 8.386, 4.61], [10.163, 10.234, 11.812], [9.774, 4.028, 13.639], [7.415, 8.513, 11.464], [1.799, 3.744, 8.584], [10.708, 9.687, 7.065], [0.326, 6.216, 4.033], [4.066, 8.097, 2.078], [10.084, 13.044, 12.66], [1.028, 13.683, 13.774]], "Se": [[2.881, 12.369, 3.057], [10.003, 2.035, 7.544], [9.5, 10.858, 3.587], [6.01, 1.472, 6.6], [1.079, 1.525, 12.317], [4.853, 11.493, 10.196], [4.95, 7.704, 10.79], [12.648, 3.21, 13.75], [7.923, 9.584, 9.151], [1.293, 12.904, 10.188], [4.995, 10.243, 14.036], [13.513, 7.667, 10.097], [1.836, 9.623, 12.125], [0.156, 0.033, 6.585], [11.638, 10.617, 9.523], [11.784, 1.182, 4.207], [10.45, 6.05, 11.859], [8.092, 3.516, 4.157], [6.22, 6.72, 2.712], [12.271, 9.405, 13.028], [10.276, 7.137, 8.396], [3.939, 9.203, 4.988], [1.648, 4.547, 11.063], [12.605, 3.816, 9.536], [4.211, 4.546, 8.082], [13.477, 12.425, 3.251], [3.637, 13.628, 13.448], [11.92, 8.887, 2.632], [10.399, 5.622, 1.498], [13.046, 8.84, 6.364], [9.029, 9.273, 0.186], [13.995, 6.656, 0.022], [3.836, 3.047, 0.803], [6.314, 12.313, 4.41], [3.713, 1.065, 9.643], [12.453, 13.494, 11.713], [6.635, 0.69, 12.954], [0.691, 0.815, 1.549], [9.487, 1.727, 1.024], [2.648, 5.91, 2.79], [9.442, 7.5, 4.598], [7.155, 4.55, 13.908], [2.263, 2.806, 4.813], [3.312, 12.561, 6.839], [11.515, 4.959, 5.304], [1.456, 6.153, 7.446], [7.529, 12.807, 0.972], [13.849, 4.075, 2.815], [1.157, 9.659, 1.606], [6.366, 7.01, 6.733], [3.554, 6.748, 14.146], [6.804, 3.455, 10.231], [10.034, 2.12, 11.404], [11.032, 12.436, 6.301], [7.967, 13.905, 9.652], [2.061, 9.575, 8.285]]}}, "structure_relaxed_by_dft": {"cubic_cell_side_angstrom": 14.437, "positions_angstrom": {"Ge": [[12.68, 4.919, 0.975], [5.27, 2.615, 8.775], [10.318, 3.422, 3.057], [11.673, 10.367, 0.891], [7.778, 1.394, 11.04], [4.215, 11.502, 4.825], [14.054, 7.937, 2.092], [12.998, 13.676, 5.163], [2.496, 11.067, 10.032], [3.983, 8.71, 12.728]], "Sb": [[13.427, 5.261, 11.647], [12.891, 6.563, 7.757], [8.359, 1.476, 5.59], [1.727, 7.625, 9.789], [9.129, 5.766, 6.425], [6.946, 2.208, 0.692], [12.219, 2.634, 6.364], [1.1, 10.861, 3.899], [4.15, 2.155, 3.285], [11.532, 13.261, 9.277], [7.708, 10.452, 2.041], [7.377, 11.577, 6.762], [10.088, 4.33, 10.017], [7.02, 11.008, 12.281], [1.165, 3.08, 0.237], [11.68, 13.047, 0.81], [9.532, 13.499, 2.71], [3.878, 1.595, 12.431], [5.66, 9.503, 8.026], [5.39, 13.307, 8.136], [4.179, 4.742, 4.635], [14.019, 12.376, 8.174], [6.898, 8.384, 4.647], [10.158, 10.224, 12.328], [9.806, 4.016, 13.745], [7.483, 8.38, 11.43], [1.756, 3.878, 8.629], [10.814, 9.721, 7.131], [0.401, 6.174, 4.006], [4.12, 8.185, 1.976], [10.113, 13.108, 12.852], [1.024, 13.824, 13.871]], "Se": [[3.049, 12.238, 2.895], [9.963, 2.068, 7.572], [9.61, 11.004, 3.691], [5.925, 1.637, 6.628], [1.074, 1.555, 12.383], [4.836, 11.561, 10.167], [4.977, 7.667, 10.828], [12.705, 3.179, 13.813], [7.988, 9.692, 9.212], [1.154, 13.02, 10.159], [5.266, 10.192, 14.111], [13.502, 7.662, 10.189], [1.92, 9.812, 12.043], [0.163, 0.067, 6.672], [11.606, 10.603, 9.514], [11.889, 1.158, 4.2], [10.48, 6.009, 11.986], [8.066, 3.678, 4.195], [6.214, 6.702, 2.722], [12.771, 9.87, 13.333], [10.327, 7.193, 8.436], [3.998, 9.151, 5.008], [1.619, 4.618, 11.119], [12.649, 3.739, 9.669], [4.198, 4.639, 8.215], [13.814, 12.669, 3.155], [3.618, 13.682, 13.468], [12.199, 9.132, 2.897], [10.45, 5.573, 1.608], [13.133, 8.762, 6.383], [9.549, 9.282, 0.342], [13.813, 6.754, 0.034], [3.807, 3.077, 0.849], [6.4, 12.274, 4.429], [3.688, 1.087, 9.688], [12.445, 13.407, 11.712], [6.62, 0.593, 12.988], [0.739, 0.911, 1.56], [9.48, 1.691, 1.077], [2.695, 5.954, 2.743], [9.477, 7.505, 4.605], [7.194, 4.463, 13.91], [2.249, 2.969, 4.847], [3.23, 12.613, 6.628], [11.55, 4.935, 5.307], [1.433, 6.277, 7.484], [7.674, 12.799, 0.968], [13.943, 4.034, 2.81], [1.241, 9.602, 1.599], [6.437, 7.055, 6.817], [3.412, 6.929, 14.146], [6.77, 3.459, 10.38], [10.015, 2.083, 11.556], [11.264, 12.411, 6.164], [7.88, 14.04, 9.626], [1.905, 9.667, 8.201]]}}, "run_times": ["melt and quench on a learned NEP in LAMMPS, and an anneal on PET-MAD-S 1.6, 6 runs (98 to 102 atoms): 670 to 1,754 s each on 4 vCPUs (AMD EPYC, Intel Xeon).", "r²SCAN+rVV10 relaxation in VASP, 6 runs (98 to 102 atoms): 1,264 to 2,294 s each on 16 vCPUs (AMD EPYC).", "r²SCAN response to a field in VASP, 4 runs (98 to 102 atoms): 1,720 to 3,910 s each on 16 vCPUs (AMD EPYC, Intel Xeon).", "r²SCAN+rVV10 force constants in VASP, 4 runs (98 to 102 atoms): 504 to 947 s each on 16 vCPUs (AMD EPYC, Intel Xeon).", "r²SCAN+rVV10 elastic constants in VASP, 6 runs (98 to 102 atoms): 693 to 1,684 s each on 16 vCPUs (AMD EPYC, Intel Xeon).", "HSE06 levels in VASP, 4 runs (98 to 102 atoms): 210 to 241 s each on 16 vCPUs (AMD EPYC, Intel Xeon).", "r²SCAN optical spectrum in VASP, 4 runs (98 to 102 atoms): 448 to 582 s each on 16 vCPUs (AMD EPYC, Intel Xeon)."]}